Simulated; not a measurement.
{"formula": "Rb2AgVS4", "space_group": "Fddd", "property": "relaxed structure and ground state", "method": {"name": "r²SCANh", "program": "dft", "in_general": "The crystal is relaxed with density functional theory in a plane-wave PAW code, using r²SCANh, a hybrid of r²SCAN with a tenth of exact exchange, with spin. DFT starts from a learned potential's guess (PET-MAD or PET-OMat) where that lies near the starting structure, and from the starting structure too where the guess goes far. A few collinear magnetic orders are tried wherever a moment survives, and the relaxation keeps the starting symmetry unless such an order lowers it. All this is at 0 K, for perfectly ordered crystals, without zero-point energy, spin–orbit coupling, a Hubbard U or long-range dispersion forces. Here r²SCAN relaxes each crystal first and searches its magnetic orders. r²SCANh then relaxes it again on a coarser k-mesh, and its energy is corrected to the usual mesh by the change that r²SCAN shows between the two. That leaves an error of about 2 meV per atom in an insulator, and up to 20 in a metal. Where both functionals give a crystal no moments and a gap of over 0.15 eV, and r²SCAN shows that the coarser mesh displaces its structure, that is corrected in the same way."}, "structure": {"origin_choice": 2, "cell": {"a": 5.833, "b": 13.48, "c": 23.277}, "sites": [["Rb", "16g", 0.125, 0.125, 0.4447], ["Ag", "8a", 0.125, 0.125, 0.125], ["V", "8b", 0.125, 0.125, 0.625], ["S", "32h", 0.0769, 0.2791, 0.9296]], "relaxed_in": "r²SCANh", "starting_structure": "a measured one from the Crystallography Open Database", "before_relaxation": {"space_group": "Fddd", "origin_choice": 2, "cell": {"a": 5.82, "b": 13.359, "c": 23.184}, "sites": [["Rb", "16g", 0.125, 0.125, 0.4451], ["Ag", "8a", 0.125, 0.125, 0.125], ["V", "8b", 0.125, 0.125, 0.625], ["S", "32h", 0.0785, 0.2775, 0.9302]]}}, "values": {"volume_Å3_per_atom": 28.6, "density_g_per_cm3": 3.32, "band_gap_eV": 2.27, "least_direct_gap_eV": 2.39, "magnetic_order": "none"}, "measured": ["Measured at an unlisted temperature: a = 5.820 Å, b = 13.359 Å and c = 23.184 Å (Bensch and Dürichen, Chemische Berichte, 1996; COD 1509519). The relaxed volume is 1.5% larger. In the measured cell, the relaxed fractional coordinates put every atom within 0.03 Å of its measured place."], "notes_on_the_results": {"notes": ["Relaxed Rb₂AgVS₄: space group Fddd, 16 atoms in the primitive cell, 28.60 Å³ per atom, 3.32 g/cm³", "Neighbours: Rb has 8 S at 3.37 to 3.83 Å. Ag has 4 S at 2.51 Å and 2 V at 2.92 Å [AgS₄ tetrahedron, angles 92 to 119°]. V has 4 S at 2.16 Å and 2 Ag at 2.92 Å [VS₄ tetrahedron, angles 107 to 114°]. S has 1 V at 2.16 Å, 1 Ag at 2.51 Å (V–S–Ag 77°) and 4 Rb at 3.37 to 3.83 Å.", "Formation energy: −1.157 eV per atom, from bcc Rb (space group Im-3m), fcc Ag (space group Fm-3m), bcc V (space group Im-3m) and orthorhombic S₈ (space group Fddd).", "Magnetism: no moments.", "r²SCAN had relaxed the crystal to 28.57 Å³ per atom.", "Band gap (r²SCANh): 2.27 eV, indirect, from a point near k = (0.5, 0, 0) to Γ. The least direct gap is 2.39 eV, at a point near k = (0.5, 0, 0). On this structure r²SCAN's gap is 1.60 eV, and its least direct gap is 1.72 eV. Here k is in the reciprocal axes of the conventional cell."]}, "run_times": {"this_calculation": ["r²SCAN single point, 4 runs (16 atoms): from 7 s (15 k-points) to 61 s (20 k-points, spin-polarised) on 4 vCPUs, summing to 2.3 min.", "r²SCAN relaxation (16 atoms, 20 k-points, 5 steps): 38 s on 4 vCPUs (Intel Xeon).", "r²SCANh relaxation (16 atoms, 15 k-points, 4 steps): 50 s on 16 vCPUs (Intel Xeon).", "r²SCAN single point with band energies (16 atoms, 20 k-points, bands at 64 k-points): 34 s on 16 vCPUs (AMD EPYC).", "r²SCAN single point with band energies (16 atoms, 20 k-points, bands at 14 k-points): 13 s on 4 vCPUs (AMD EPYC).", "r²SCANh single point with band energies (16 atoms, 24 k-points, bands at 2 k-points): 69 s on 16 vCPUs (Intel Xeon).", "Together these used 53 vCPU-minutes."]}}